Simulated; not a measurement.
{"formula": "Ta5VPt2", "space_group": "P-4m2", "property": "magnetic ground state among collinear orders", "method": {"name": "r²SCAN", "program": "dft", "known_error": "On metals of V to Ni other than oxides and halides in our tests, it told rightly whether a magnet has a net moment or is an antiferromagnet in 82 of 96, made strong magnets' net moments 14% too large on average, and gave moments to 13 of 22 that have no magnetic order. Its competing phases and elements may have used any of our builds. Put on one zero, their energies agreed within 0.13 meV per atom in nine of ten, but about one magnetic run in fifty ended in another state."}, "notes": ["The moments are spins alone, and a site's is that within a sphere whose radius is about 0.4 of its atom's shortest bond.", "A label such as Ta1 counts that element's sites, in the structure's order.", "The values with spin–orbit coupling rest on a further run, with no atom moved and the spins started along c. All the others leave it out.", "The polarisation is averaged over about 0.1 eV.", "Moments that are too large can reverse the polarisation's sign, as they do in iron.", "In our tests r²SCAN made most magnetic metals' net moments too large, a few by over half. A weak moment can be several times too large, and even a large one may not be real."], "caution": "Some of these results are doubtful; see the notes after them.", "structure": {"cell": {"a": 5.135, "c": 5.076}, "sites": [["Ta", "1a", 0, 0, 0], ["Ta", "4k", 0.25, 0.5, 0.2545], ["V", "1d", 0, 0, 0.5], ["Pt", "2g", 0, 0.5, 0.7512]], "relaxed_in": "r²SCAN", "starting_structure": "a calculated one from the Open Quantum Materials Database"}, "values": {"magnetic_order": "ferromagnetic", "kind_of_order_is_decided_in_this_method": true, "net_moment_μB_per_formula_unit": 1.02, "magnetisation_T": 0.089, "site_moments_μB": {"Ta1": -0.19, "V": 1.16}, "spin_polarisation_at_fermi_level_percent": 18, "with_spin_orbit": {"sizes_of_spin_moments_μB": {"Ta": {"from": 0.01, "to": 0.17}, "V": 1.11}, "net_spin_moment_μB_per_formula_unit": 1.02}, "without_it_on_the_same_k_points": {"sizes_of_spin_moments_μB": {"Ta": {"from": 0.0, "to": 0.18}, "V": 1.17}, "net_spin_moment_μB_per_formula_unit": 1.09}, "list_of_orders": [{"order": "parallel spins", "energy_meV_per_magnetic_atom": 0}, {"order": "spins opposed in none of the V–V pairs at 5.08 Å and 1/4 at 5.14 Å", "energy_meV_per_magnetic_atom": 18.1}, {"order": "spins opposed in none of the V–V pairs at 5.08 Å and half at 5.14 Å", "energy_meV_per_magnetic_atom": 37}, {"order": "spins opposed in none of the V–V pairs at 5.08 Å and all at 5.14 Å", "energy_meV_per_magnetic_atom": 39}, {"order": "spins opposed in all of the V–V pairs at 5.08 Å and none at 5.14 Å", "energy_meV_per_magnetic_atom": 51}]}, "ground_state": {"method": "r²SCAN", "program": "dft", "energy_above_hull_meV_per_atom": 8}, "notes_on_the_results": {"notes": ["By their coarse meshes of k-points, the list's energies can be several meV off.", "This is the lowest state found from eight collinear starts. The list's distances and energies, per V, are from rougher runs with fewer k-points, on the structure relaxed from parallel spins. With the two compared states relaxed and with the full k-points, the best other state of short period (spins opposed in none of the pairs at 5.08 Å and half at 5.14 Å) lies 41 meV per V higher. An order that turns over less often, as with two layers up and two down, or unevenly, as with one spin in four, lies closer to parallel spins, at +22 meV per V with the full k-points, but isn't counted as the best other state. The list leaves out further states, from +62 up."]}}